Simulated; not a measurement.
{"formula": "MgZrZn17", "space_group": "R3m", "property": "plasma frequency and Fermi velocity", "method": {"name": "r²SCAN", "program": "The DFT code and BoltzTraP2 26.3.1", "known_error": "In our tests on 28 metals, its plasma frequencies missed the measured ones by 13% in the median and were mostly too high, most of all in the magnets Fe and FeSn, at 1.7 and 2.6 times the measured."}, "notes": ["BoltzTraP2 interpolated the bands from 552 irreducible k-points. The sums over the Fermi surface are at 300 K, without spin–orbit coupling. The plasma frequency is Drude's, unscreened. All electrons are taken to have one mean free path λ, which isn't calculated. Correlations that make electrons heavier are left out."], "values": {"plasma_frequency_eV": 3.79, "rms_fermi_velocity_1e5_m_per_s": 6.34, "resistivity_times_mean_free_path_1e-16_ohm_m2": 23.3, "lowest_plasma_frequency_eV": 3.71, "highest_plasma_frequency_eV": 3.93, "resistivity_times_mean_free_path_along_best_axis_1e-16_ohm_m2": 22.4, "resistivity_times_mean_free_path_along_worst_axis_1e-16_ohm_m2": 23.9}, "structure": {"cell": {"a": 8.706, "c": 12.996}, "sites": [["Mg", "3a", 0, 0, 0.0074], ["Zr", "3a", 0, 0, 0.2984], ["Zn", "3a", 0, 0, 0.5309], ["Zn", "3a", 0, 0, 0.7329], ["Zn", "9b", 0.1659, 0.8341, 0.1203], ["Zn", "9b", 0.1661, 0.8339, 0.4616], ["Zn", "9b", 0.173, 0.827, 0.8116], ["Zn", "18c", 0.0041, 0.3092, 0.6311]], "relaxed_in": "r²SCAN", "starting_structure": "a calculated one from the Alexandria database"}, "ground_state": {"method": "r²SCAN", "program": "dft", "energy_above_hull_meV_per_atom": 19, "magnetic_order": "none"}, "notes_on_the_results": {"notes": ["The plasma frequency is 3.71 eV in the ab plane and 3.93 along c, with a root mean square of 3.79. On their own k-mesh, these sums have 0.20 states per eV and atom at the Fermi level.", "The resistivity times λ is 23.9 × 10⁻¹⁶ Ω m² in the ab plane and 22.4 along c, with a harmonic mean of 23.3."]}, "run_times": {"this_property": ["r²SCAN single point with band energies, 7 runs (19 atoms, 175 k-points): from 18 s (bands at 44 k-points) to 1.8 min (bands at 552 k-points) on 16 vCPUs (AMD EPYC), summing to 7.1 min.", "BoltzTraP2, band interpolation and Boltzmann transport, 4 runs (19 atoms): from 3 s (5 bands, 44 irreducible k-points) to 8 s (7 bands, 552 irreducible k-points) on 4 vCPUs (AMD EPYC), summing to 20 s.", "Together these used 1.9 vCPU-hours."]}}